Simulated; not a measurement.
{"formula": "CaMgSn2Se4", "space_group": "P2/m", "property": "band gap", "method": {"name": "HSE06, without phonons or spin–orbit coupling, but for the values that name the coupling", "program": "dft", "known_error": "In our tests on 27 semiconductors to which it gave under 1 eV, HSE06 missed the measured gap by 0.2 eV on average."}, "notes": ["The change that spin–orbit coupling makes to the gap is from HSE06 made self-consistent with it.", "Coordinates of k are in the reciprocal axes of the conventional cell."], "values": {"band_gap_eV": 0.79, "gap_type": "indirect", "valence_top_at": "zone-boundary point k = (0, 0, 0.5)", "conduction_bottom_at": "zone-boundary point k = (0.5, 0.5, 0)", "least_direct_gap_eV": 0.85, "least_direct_gap_at": "zone-boundary point k = (0, 0, 0.5)", "band_gap_with_spin_orbit_eV": 0.76, "least_direct_gap_with_spin_orbit_eV": 0.81}, "structure": {"cell": {"a": 7.178, "b": 4.136, "c": 7.248, "beta": 109.24}, "sites": [["Ca", "1a", 0, 0, 0], ["Mg", "1e", 0.5, 0.5, 0], ["Sn", "1f", 0, 0.5, 0.5], ["Sn", "1g", 0.5, 0, 0.5], ["Se", "2m", 0.2669, 0, 0.7709], ["Se", "2n", 0.2547, 0.5, 0.2354]], "relaxed_in": "r²SCAN+rVV10", "starting_structure": "a calculated one from the Alexandria database"}, "ground_state": {"method": "r²SCAN+rVV10", "program": "dft", "energy_above_hull_meV_per_atom": 94, "band_gap_eV": 0.58, "band_gap_with_spin_orbit_eV": 0.55, "magnetic_order": "none"}, "run_times": {"this_property": ["HSE06 single point with band energies (8 atoms, 80 k-points, bands at 3 k-points): 23 s on 16 vCPUs (AMD EPYC).", "HSE06 single point (8 atoms, 16 k-points): 8 s on 16 vCPUs (AMD EPYC).", "HSE06+SOC single point (8 atoms, 16 k-points): 50 s on 16 vCPUs (AMD EPYC).", "Together these used 22 vCPU-minutes."]}}